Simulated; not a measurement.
{"material": "amorphous Ca₀.₇Nb₀.₃O₁.₄₅ on InGaP₂", "family": "amorphous insulators on silicon, germanium and other cubic channels", "design": {"channel": "InGaP2", "host": "Ca", "guest": "Nb", "share": 0.3, "nitrogen": 0}, "what": "band alignment of amorphous Ca₀.₇Nb₀.₃O₁.₄₅ and InGaP₂(001), as the mean of 10 stacks", "method": "A stack is periodic, with two abrupt interfaces on InGaP₂(001), and has no native oxide, interlayer or hydrogen. No fixed charge is added. Both of the channel's faces end in Ga and In. The insulator has just enough extra anions to take the electrons of the faces' cut bonds. The channel is an unstrained, ordered cell of eight atoms, and not a random alloy. The insulator was melted and quenched between the faces by the learned potential PET-MAD, with every mass set to 25 u, under restraints that keep the channel whole, its back bonds free of anions, the anions apart and the film unpolarised. Then r²SCAN relaxed it for up to about eight steps at one k-point, with the channel's inner planes held, and lined up the two sides by the potentials at their atoms. The insulator's edges are medians over 6 cells of the glass alone, which PET-MAD quenched and r²SCAN relaxed. They are from PBE0 with 1/ε∞ of exact exchange, in one snapshot of PET-MAD's zero-point and 300 K vibrations. The channel's edges are HSE06's at r²SCAN's lattice, with the valence edge raised as spin–orbit coupling raises r²SCAN's. The code is our DFT code, but for the channel's lattice and spin–orbit shift and the glass's ε∞, which are VASP's. VASP is version 6.6.1, in our patched build r9 for the channel, and our patched build r10 for the permittivity. Stacks and cells of the glass are tested by their structures, with limits of our own, and those that fail are left out of the means. A stack fails if no chain of bonds leads through its insulator, if it holds a molecule of N₂, or if it partly crystallised. A cell of the glass fails for either of the last two reasons, and also counts as partly crystallised if neighbouring cations' bond-order vectors q₆ overlap by over 0.5 on average. One with a bond between two anions is also run in r²SCAN on 2×2×2 k-points, and fails unless it has a gap of at least 0.5 eV there. Any that fail several tests are counted under only one. The method's own check against measurements was made without these tests. In 2 of the 6 cells of the glass that count, the conduction edge passes over a different number of empty levels in the snapshot than at rest, so its shift with the vibrations is partly a change of level. PET-MAD gives forces in two ways, as the gradient of its energy and by a quicker direct prediction, which needn't agree with it. The glass alone was quenched with the gradient. The stacks, and the glasses in the method's own check against measurements, were quenched with the direct forces. On average, the middles of the stacks' films are 85% as dense as the glass. The optical permittivity is from r²SCAN in VASP.", "check_against_measurements": {"summary": "This method failed its check, against internal photoemission from one group on 12 channels and photoemission from seven groups on silicon. Between channels, a change in the insulator's conduction edge over the channel's valence edge was 0.68 eV off (root mean square), where 0.5 was allowed and predicting no change gives 0.70. A change of insulator was 0.69 eV off for electrons, against 0.64, and 0.87 for holes, against 0.92. Without silica, both were about twice as far off as predicting no change. Against internal photoemission, the conduction edges of insulators other than silica lay 0.5 eV too low on silicon, on average, and 0.5 eV too high on germanium. Barriers for holes were 0.7 eV too high on average, and Al₂O₃'s and HfO₂'s on silicon 0.9 to 2.3 eV too high. Nine of the alloy channels weren't compared, SiGe among them. The channel's gap, which the barrier for electrons subtracts, is unchecked, as are the density, the permittivity and the bonds.", "properties": {}}, "caveats": ["The potential feels no long-range field, and it sets where the ions near the interface end up, and so the interface's dipole. Melting eight pairs again in r²SCAN moved their mean barriers by up to 0.7 eV, and the standard errors leave that out.", "A stack has a gap if r²SCAN gives it over 0.3 eV at its one k-point. The others are averaged in, and the mean is unsound if they are the majority.", "By our own rule, a cell is partly crystallised if its cations' strongest Bragg peak is over half a perfect crystal's. Glassy ones have 0.15 to 0.4 of it, and some lie between.", "The hybrid's gaps of these glasses can miss those of real films by about 2 eV either way. Silica's is 9.9 eV against a measured 8.9 (Afanas'ev and Stesmans, 2000)."], "percent_of_stacks_with_a_gap": 100.0, "channel_gap_ev": 1.741, "values": {"electron_barrier_ev": 1.576, "hole_barrier_ev": 2.476, "insulator_gap_ev": 5.793, "density_g_cm3": 3.443, "optical_permittivity": 3.365}, "standard_errors_of_sampling": {"electron_barrier_ev": 0.066, "hole_barrier_ev": 0.106, "insulator_gap_ev": 0.132, "density_g_cm3": 0.033, "optical_permittivity": 0.031}, "standard_deviation_between_stacks_ev": 0.135, "with_the_glass_edges_from": {"r2scan": {"electron_barrier_ev": 0.881, "hole_barrier_ev": 1.363}, "hse06": {"electron_barrier_ev": 1.201, "hole_barrier_ev": 2.043}, "dielectric_dependent_pbe0_at_rest": {"electron_barrier_ev": 1.673, "hole_barrier_ev": 2.686}}, "tests_of_the_structures": {"stacks": {"calculated": 10, "passed": 10}, "cells_of_the_glass": {"calculated": 6, "passed": 6}}, "definitions": "The barrier for holes is the channel's valence edge less the insulator's, and that for electrons is the insulator's conduction edge less the channel's. By our own rule, the glass's valence edge passes over one filled level for every 20 anions, which in oxides usually puts it 0.2 to 0.7 eV under the highest, and with nitrogen can put it further. Its conduction edge passes over up to as many empty levels that are spread over fewer than ten atoms.", "run_times": ["r²SCAN and HSE06 on the channel's crystal in our DFT code (8 atoms): 85 s on 16 vCPUs (Intel Xeon).", "melt and quench of the insulator on the channel with PET-MAD, 10 runs (232 atoms): 438 to 1,785 s each on 16 vCPUs (AMD EPYC, Intel Xeon).", "r²SCAN relaxation of the stack in our DFT code, 10 runs (232 atoms): 177 to 424 s each on 16 vCPUs (AMD EPYC, Intel Xeon).", "melt, quench and vibrations of the glass with PET-MAD, on its energy's gradient, 6 runs (98 atoms): 3,261 to 3,719 s each on 4 vCPUs (AMD EPYC).", "r²SCAN relaxation of the glass in our DFT code, 6 runs (98 atoms): 127 to 313 s each on 16 vCPUs (AMD EPYC).", "levels of the glass in our DFT code, once with HSE06 and twice with dielectric-dependent PBE0, 6 runs (98 atoms): 190 to 422 s each on 16 vCPUs (AMD EPYC, Intel Xeon)."]}